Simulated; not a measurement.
{"formula": "Sc2RuAu", "space_group": "P4/mmm", "property": "Bader charges", "method": {"name": "r²SCAN, with Bader's analysis of the density", "program": "our DFT code", "known_error": "In our tests on over 100 crystals, our DFT code's and VASP's mean charges of an element differed by 0.01 e in the median, and by about 0.3 e at most, in perchlorates, where our DFT code's match a calculation with all the electrons."}, "notes": ["A Bader charge is not an oxidation state: in a salt it's usually smaller, and in an alloy it also counts how the atoms share the space.", "Our own script averages the atoms' charges, and gives any maximum of the density on a bond between two like atoms of a non-metal or metalloid to those atoms.", "Electrons between the atoms, as in an electride, count as an atom's unless the density has a maximum there.", "The values leave out spin–orbit coupling."], "caution": "The crystal's structure or ground state is in some doubt; see the notes after the results.", "values": {"mean_charges_e": {"Sc": 1.58, "Ru": -1.49, "Au": -1.67}, "mean_basin_volumes_Å3": {"Sc": 10.4, "Ru": 24.4, "Au": 25.6}}, "structure": {"cell": {"a": 4.59, "c": 3.357}, "sites": [["Sc", "2e", 0, 0.5, 0.5], ["Ru", "1a", 0, 0, 0], ["Au", "1c", 0.5, 0.5, 0]], "relaxed_in": "r²SCAN", "starting_structure": "a calculated one from the Alexandria database"}, "ground_state": {"method": "r²SCAN", "program": "our DFT code", "energy_above_hull_meV_per_atom": 71, "magnetic_order": "none"}, "notes_on_the_results": {"notes": ["The remaining notes are on the crystal's structure and ground state.", "The crystal lies 71 meV per atom above another structure of this formula, one from Alexandria in space group P4/mmm too but with its atoms arranged differently."]}, "run_times": {"this_property": ["Our DFT code, r²SCAN single point with Bader charges (4 atoms, 2,800 k-points): 30 s on 4 vCPUs (Intel Xeon)."]}}